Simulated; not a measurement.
{"formula": "Fe3O4", "space_group": "Fd-3m", "property": "the elastic constants, and the bulk, shear and Young's moduli, in HSE06+D3", "method": {"name": "small strains in HSE06, starting from the crystal as relaxed in HSE06+D3", "program": "dft", "run_in": "HSE06+D3", "in_general": "The crystal is relaxed in HSE06, with D3 dispersion if its ground state is in HSE06+D3 or has layers, chains or molecules, and strained slightly along each independent direction, in its magnetic order. Each cell's atoms are relaxed on a coarse k-mesh, and r²SCAN's change of stress on a fine one corrects for that, except in magnetic, correlated or nearly gapless insulators. The moduli are Hill's means at 0 K. The DFT code relaxes the crystal and each strained cell's atoms, and gives the stresses. Our own scripts combine them and fit the constants."}, "caution": "Some of these results are doubtful; see the notes after them.", "values": {"bulk_modulus_in_HSE06+D3_in_GPa": null, "shear_modulus_in_HSE06+D3_in_GPa": null, "Young's_modulus_in_HSE06+D3_in_GPa": null}, "structure": {"origin_choice": 2, "cell": {"a": 8.367}, "sites": [["Fe", "8a", 0.125, 0.125, 0.125], ["Fe", "16d", 0.5, 0.5, 0.5], ["O", "32e", 0.2545, 0.2545, 0.2545]], "relaxed_in": "HSE06+D3", "starting_structure": "a measured one from the Crystallography Open Database"}, "notes_on_the_results": {"notes": ["There are no reliable elastic constants in HSE06+D3. A strained cell lies 1.1 meV per atom lower than it would if its stress were linear in the strain, so the stresses give no reliable elastic constants. That can happen where a strain lets an open shell's orbitals or spins settle into another state, or where the crystal is near an instability.", "A linear fit to the stresses all the same gives, in GPa, C₁₁ = 251, C₁₂ = 173, C₄₄ = 57.8 (atoms relaxed under strains of about 1%, averaged over magnetic domains). Hill's mean of those gives a bulk modulus of 199 GPa and a shear modulus of 49.4 GPa. These numbers may be far off, and don't count as results."], "on_the_method": {"caveats": ["D3's coefficients change steeply with this crystal's size, which may have given it a false cell, energy, modulus or magnetic order."]}}, "run_times": {"this_calculation": ["HSE06+D3 relaxation in a fixed cell for the elastic constants, 7 runs (14 atoms, 75 k-points, spin-polarised): from 7.0 min (3 steps) to 98 min (9 steps) on 16 vCPUs, summing to 5.6 h."]}}